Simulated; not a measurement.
{"formula": "Cs2SrCeSe4", "space_group": "P2/m", "property": "electric field gradients and quadrupole couplings", "method": {"name": "r²SCAN+rVV10", "program": "dft", "known_error": "In our tests on 74 crystals, 83 quadrupole couplings of various elements lay typically 10% from the measured ones, and within 25% four times in five, though small ones can be far off."}, "notes": ["The gradients are for atoms at rest. Vzz is the tensor's principal value of largest size. A coupling is the size of eQVzz/h, for the isotope's tabulated quadrupole moment Q (Stone, IAEA, INDC(NDS)-0833, 2021). A site's number counts its element's sites in the structure's order.", "Spin–orbit coupling is left out, which can move the gradients at and beside Ce. In our tests it moved some heavy elements' by next to nothing, and Bi's in Bi₂Se₃ by over half.", "The remaining notes are on the crystal's structure and ground state.", "r²SCAN leaves the 4f electron of trivalent Ce at the Fermi level, which can make an insulator a metal. A partly filled 4f shell has several states in r²SCAN, and a calculation can end in one that is up to 0.1 eV per atom above the lowest."], "caution": "The crystal's structure or ground state is in some doubt; see the notes after the results.", "values": {"sites": {"Cs1": {"Vzz_1e21_V_per_m2": -10.5, "asymmetry": 0.24, "Vzz_axis": "at 44° to its shortest bond (to Se)", "isotope": "133Cs", "quadrupole_coupling_size_MHz": 0.869, "highest_NQR_line_MHz": 0.185}, "Cs2": {"Vzz_1e21_V_per_m2": -14.1, "asymmetry": 0.27, "Vzz_axis": "at 41° to its shortest bond (to Se)", "isotope": "133Cs", "quadrupole_coupling_size_MHz": 1.17, "highest_NQR_line_MHz": 0.248}, "Sr": {"Vzz_1e21_V_per_m2": 3.03, "asymmetry": 0.49, "isotope": "87Sr", "quadrupole_coupling_size_MHz": 22.4, "highest_NQR_line_MHz": 3.65}, "Ce": {"Vzz_1e21_V_per_m2": 8.81, "asymmetry": 0.8}, "Se1": {"Vzz_1e21_V_per_m2": 3.31, "asymmetry": 0.75}, "Se2": {"Vzz_1e21_V_per_m2": -4.81, "asymmetry": 0.04}}}, "structure": {"cell": {"a": 7.624, "b": 4.413, "c": 8.661, "beta": 106.98}, "sites": [["Cs", "1a", 0, 0, 0], ["Cs", "1e", 0.5, 0.5, 0], ["Sr", "1f", 0, 0.5, 0.5], ["Ce", "1g", 0.5, 0, 0.5], ["Se", "2m", 0.2562, 0, 0.6918], ["Se", "2n", 0.2894, 0.5, 0.3121]], "relaxed_in": "r²SCAN+rVV10", "starting_structure": "a calculated one from the Alexandria database"}, "ground_state": {"method": "r²SCAN+rVV10", "program": "dft", "energy_above_hull_meV_per_atom": 21, "magnetic_order": "none"}, "notes_on_the_results": {"notes": ["The remaining notes are on the crystal's structure and ground state.", "At its size, the gap in r²SCAN+rVV10 is typically 20 to 40% too narrow, by our tests, and can be under half the real one.", "Its Ce comes out tetravalent, with no moment, which is doubtful in a compound without N, O, F or Cl: in our tests Ce was trivalent in all 30 such compounds that had a gap and a measured structure, though most of their formulas ask for that. So the real crystal, if it exists, may have moments on Ce, and then a narrower gap or none, whatever the method's usual error."]}, "run_times": {"this_property": ["r²SCAN+rVV10 single point with electric field gradients (8 atoms, 140 k-points): 65 s on 4 vCPUs (Intel Xeon)."]}}